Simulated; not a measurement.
{"formula": "Tl4Ho3PuS8", "space_group": "R-3m", "property": "refractive index and optical absorption", "method": {"name": "r²SCAN+rVV10 by independent particles, moved to HSE06's gap, without excitons, local fields, phonons or spin–orbit coupling", "program": "our DFT code", "known_error": "We have no test on magnets or with 4f electrons held in the core, and in our tests on 54 other crystals with direct gaps over 1.2 eV, it missed the refractive index measured below the gap by 3% on average."}, "notes": ["Spin–orbit coupling, which is left out, splits a partly filled f shell, and may change the gap and this spectrum markedly.", "The onsets share the error of HSE06's gap. We have no test on such magnets, and in our tests on four magnetic dioxides of actinides HSE06 missed the measured gap by 0.3 eV on average.", "The remaining notes are on the crystal's structure and ground state.", "Ho is calculated as trivalent, with its 4f electrons held in the core, so their moment and levels are left out. Its PAW file is pslibrary's, regenerated with an added f projector that was set by agreement with VASP.", "A partly filled 5f shell has several states in r²SCAN, and a calculation can end in one that is up to 0.1 eV per atom above the lowest, with another gap and another ranking of the magnetic orders.", "r²SCAN puts the filled 5f levels of plutonium too high and the empty ones too low, so the real gap may be much wider than r²SCAN's.", "With spin–orbit coupling a gap in r²SCAN+rVV10 is usually too narrow, so it needn't be nearer the real one than the gap without.", "The ground state's values with spin–orbit coupling are our DFT code's without it, plus the changes that VASP finds in r²SCAN, since our DFT code can't add it with our PAW files that hold 4f electrons in the core.", "r²SCAN+rVV10 can choose the wrong magnetic order, or give one to a crystal that really has none."], "caution": "Some of these results are doubtful; see the notes after them.", "structure": {"cell": {"a": 7.997, "c": 22.315}, "sites": [["Tl", "3a", 0, 0, 0], ["Tl", "9e", 0.5, 0, 0], ["Ho", "9d", 0.5, 0, 0.5], ["Pu", "3b", 0, 0, 0.5], ["S", "6c", 0, 0, 0.2328], ["S", "18h", 0.1636, 0.8364, 0.1]], "relaxed_in": "r²SCAN+rVV10", "starting_structure": "a calculated one from the Alexandria database"}, "values": {"refractive_index_at_long_wavelengths": 2.45, "electronic_permittivity": 6.01, "refractive_index_at_589_nm": 2.57, "refractive_index_at_589_nm_by_polarisation": {"across c": 2.56, "along c": 2.58}, "birefringence_at_long_wavelengths": 0.029, "birefringence_at_589_nm": 0.027, "abbe_number": null, "onset_of_direct_absorption_at_1_per_μm_eV": 2.8, "onset_above_band_gap_eV": 0.74, "onset_of_direct_absorption_at_10_per_μm_eV": 4.01, "direct_absorption_at_589_nm_per_μm": 0, "efficiency_of_an_ideal_solar_cell_0.5_μm_thick_by_direct_absorption_percent": 3.6}, "ground_state": {"method": "r²SCAN+rVV10", "program": "our DFT code", "energy_above_hull_meV_per_atom": 2, "magnetic_order_without_4f_moments": "antiferromagnetic"}, "notes_on_the_results": {"notes": ["Every transition is moved up by 1.54 eV, which makes the least direct gap 2.49 eV, as in HSE06. The band gap in HSE06 is 2.05 eV, and without phonons nothing is absorbed between the two. The calculated cell, of 32 atoms, is nearly 8 copies of a smaller one, whose bands it folds together, so the least direct gap here may be an indirect gap of that smaller cell.", "The transition across r²SCAN+rVV10's least direct gap is forbidden or nearly so: its Kane energy 2|p|²/m is under 0.01 eV. The first transition at that point whose mean Kane energy is 1 eV or more lies 2.92 eV higher.", "Direct absorption that is under 1 per μm, but can still matter in a thick piece, begins at the least direct gap of 2.49 eV.", "Some polarisation reaches 1 per μm at 2.73 eV, but from 2.91 to 3.17 eV none does, and only at 3.24 eV do they all. By axis, it is first reached at 2.77 eV across c and 3.19 eV along c. In between, the strongest absorption falls back to 0.06 per μm, at 2.96 eV.", "Up to 9 eV, the mean ε₂, smoothed by 0.1 eV, has peaks of 0.28 at 2.8 eV and 15 at 5.9 eV.", "The mean index rises by 0.1069 from 656 to 486 nm, for an Abbe number of 14.7, which doesn't count, since the crystal absorbs at or near those wavelengths.", "Sunlight (AM1.5G) offers 13.4 mA/cm² above the band gap of 2.05 eV, of which a film 500 nm thick on a mirror, with no reflection at its front, absorbs 2.3 by direct transitions. With only the radiative loss of a perfect absorber with that gap, a film's efficiency would be 3.6%. That is as uncertain as the absorption near the edge.", "The shift exceeds the gap that it corrects, so the strength of the absorption near the edge is uncertain. Where that absorption is strong, the index is uncertain too, even at long wavelengths. In a magnet one shift for all transitions is crude, and those within an ion's own shell, which colour many such crystals, are missing. Its magnetic order, with its orbitals, has less symmetry than the given structure, and so adds to any difference between polarisations. Domains, or warmth, would average that part out. With Tl and Pu, spin–orbit coupling could lower the edge by anything from almost nothing to about 1.2 eV, and no value from this spectrum is corrected for that. If p, d or f levels of Tl and Pu form a band edge, spin–orbit coupling mixes them, which can brighten a weak or forbidden transition, though not one that parity forbids, and can shrink the spread between polarisations. The 4f electrons of Ho are held in the core, so every transition from or to them is missing, and the real crystal can absorb light below these onsets. r²SCAN+rVV10 misplaces the f levels of Pu, so the transitions from or to them are unreliable.", "The order of its spins splits polarisations that the given structure makes alike, so the spread of the onsets is unsure, and the birefringence may owe something to that order.", "A weaker band lies below the main absorption, and the onset at 1 per μm may be either's.", "The remaining notes are on the crystal's structure and ground state.", "The ground state's moments on plutonium are the spins alone, without the orbital moments that spin–orbit coupling brings. The real moments on plutonium, and their order, may be quite different, or they may vanish.", "The ground state's band edges weren't searched for again with spin–orbit coupling, so its gap with that may be too wide."]}, "run_times": {"this_property": ["Our DFT code, HSE06 single point with band energies, 2 runs (32 atoms, 15 k-points, bands at 6 k-points, spin-polarised): 26 to 32 min each on 32 vCPUs (Intel Xeon).", "Our DFT code, PBEsol+U single point, 2 runs (32 atoms, 4 k-points, spin-polarised): 37 to 62 s each on 4 vCPUs (Intel Xeon).", "Our DFT code, PBEsol+U search for the lowest filling of the orbitals (32 atoms, 4 k-points, spin-polarised, light settings): 3.7 min on 4 vCPUs (Intel Xeon).", "Our DFT code, r²SCAN+rVV10 single point with independent-particle optics, 2 runs (32 atoms, 64 k-points, spin-polarised): 3.6 min (1 k-point for the optics, 102 empty bands) and 87 min (203 empty bands, k·p interpolation between the k-points) on 16 vCPUs (Intel Xeon).", "Together these used 56 vCPU-hours."]}}